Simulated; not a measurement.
{"formula": "TlBiP2Se6", "space_group": "P2_1/c", "property": "Bader charges", "method": {"name": "r²SCAN+rVV10, with Bader's analysis of the density", "program": "our DFT code", "known_error": "In our tests on over 100 crystals, our DFT code's and VASP's mean charges of an element differed by 0.01 e in the median, and by about 0.3 e at most, in perchlorates, where our DFT code's match a calculation with all the electrons."}, "notes": ["A Bader charge is not an oxidation state: in a salt it's usually smaller, and in an alloy it also counts how the atoms share the space.", "Our own script averages the atoms' charges, and gives any maximum of the density on a bond between two like atoms of a non-metal or metalloid to those atoms.", "The values leave out spin–orbit coupling.", "The remaining notes are on the crystal's structure and ground state.", "Without spin–orbit coupling, the gap in r²SCAN+rVV10 of a compound of Pb, Bi or Po can be far wider than the real one, as it is in PbTe and Bi₂Te₃.", "With spin–orbit coupling a gap in r²SCAN+rVV10 is usually too narrow, so it needn't be nearer the real one than the gap without."], "caution": "The crystal's structure or ground state is in some doubt; see the notes after the results.", "structure": {"cell": {"a": 12.585, "b": 7.513, "c": 12.343, "beta": 113.65}, "sites": [["Tl", "4e", 0.0768, 0.0766, 0.3466], ["Bi", "4e", 0.3793, 0.6443, 0.6582], ["P", "4e", 0.2624, 0.5932, 0.306], ["P", "4e", 0.2617, 0.1296, 0.6835], ["Se", "4e", 0.0879, 0.2338, 0.6001], ["Se", "4e", 0.1627, 0.6953, 0.6839], ["Se", "4e", 0.1911, 0.0075, 0.9274], ["Se", "4e", 0.3294, 0.0063, 0.5604], ["Se", "4e", 0.3862, 0.1812, 0.3068], ["Se", "4e", 0.444, 0.6886, 0.3866]], "relaxed_in": "r²SCAN+rVV10", "starting_structure": "a measured one from the Crystallography Open Database"}, "values": {"mean_charges_e": {"Tl": 0.6, "Bi": 1.2, "P": 0.41, "Se": -0.43}, "mean_basin_volumes_Å3": {"Tl": 29.9, "Bi": 23.9, "P": 14.8, "Se": 30.6}}, "ground_state": {"method": "r²SCAN+rVV10", "program": "our DFT code", "energy_above_hull_meV_per_atom": 0, "magnetic_order": "none"}, "notes_on_the_results": {"notes": ["The remaining notes are on the crystal's structure and ground state.", "The ground state's band edges weren't searched for again with spin–orbit coupling, so its gap with that may be too wide."]}, "run_times": {"this_property": ["Our DFT code, r²SCAN+rVV10 single point with Bader charges (40 atoms, 45 k-points): 56 s on 16 vCPUs (AMD EPYC)."]}}